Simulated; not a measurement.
{"formula": "Si", "space_group": "Fd-3m", "property": "a dopant's or impurity's charge states, levels and formation energy", "of": {"defect": "Sr on Si's site"}, "series": ["Guests on Si's site in Si (Fd-3m)", "Sr on Si's site in different crystals"], "results": {"r²SCAN": {"method": {"name": "r²SCAN supercell at one k-point, searched from several starting structures in PBEsol, corrected for its size, and set against HSE06's band edges, with the energies of the states that are stable or nearly so from a larger supercell of 128 atoms at four k-points", "program": "VASP 6.6.1 for the supercells and the alignment of the band edges, and our DFT code for the host's permittivities, gap in HSE06 and competing phases, with our own scripts for the search, the relaxations and the size correction", "known_error": "As it's run here, against 16 measured levels of s and p elements on a site (12 in Si or Ge), this method was 0.09 eV off on average, or 7% of the gap (34% at worst), where guessing mid-gap is 31% off. That passed our mark. It gave no value for 2 more. The tests of the method as it's run here weren't blind: the calculation, and our rules for which values count, were refined after results on those cases had been seen, though nothing was fitted to them. Formation energies were checked only for 8 interstitial 3d metals in Si, and were 0.43 eV (16%) from measured ones on average, and mostly too low.", "formation_energies": "They are VASP's, all lowered by 0.02 eV, which is our DFT code's difference from it on single points at a charge of +1, each with its own elements. That is because VASP's PAW files here are lighter."}, "values": {"host_band_gap_in_HSE06_eV": 1.14, "stable_charges": [2, 1, 0, -1], "transition_levels": [{"charges": "+2/+1", "above_valence_band_eV": 0.05, "below_conduction_band_eV": 1.09}, {"charges": "+1/0", "above_valence_band_eV": 0.57, "below_conduction_band_eV": 0.57}, {"charges": "0/-1", "above_valence_band_eV": 0.81, "below_conduction_band_eV": 0.33}], "formation_energy_with_fermi_level_at_valence_band_top_eV": {"+2": 3.97, "+1": 4.01, "0": 4.59, "-1": 5.4, "-2": 6.6}, "formation_energy_with_fermi_level_in_mid_gap_eV": 4.58, "growth_for_these_energies": {"favours_the_defect": "most", "chemical_potentials_from_elements_at_0_K_eV": {"Sr": -1.24, "Si": 0.0}, "in_equilibrium_with": ["solid SrSi₂ from the Materials Project"]}, "unpaired_electrons": {"+2": 0, "+1": 1, "0": 0, "-1": 1}, "capture_of_a_carrier": {"check_of_the_relaxation_energy": {"method": "r²SCAN in VASP, on its own structures, corrected for each cell's size", "in_the_first_supercell_at_one_k_point_eV": 0.06, "in_128_atoms_with_four_k_points_eV": 0.12}, "doubt": "In r²SCAN a larger supercell with four k-points makes the relaxation energy 100% higher. Neither cell's value is known to be right. This capture's own is the first cell's, so it and the distance, Huang–Rhys factor, barrier and emission that go with it can't be trusted. The zero-phonon line doesn't depend on it.", "charge_before": 0, "captures": "hole", "zero_phonon_line_eV": 0.58, "relaxation_energy_eV": 0.06, "mean_phonon_energy_meV": null, "huang_rhys_factor": null, "classical_barrier_to_nonradiative_capture_eV": null, "emission_peak_if_radiative_eV": null, "emission_width_at_300_K_eV": null}}, "bader_charges": {"method": "Bader's partition of r²SCAN's density in our DFT code, on VASP's structures and spins, in units of e. They are usually much smaller than formal charges.", "doubt": "For this defect, or for many in silicon, our DFT code warned of the partition, or left some electrons in basins without a nucleus. So all these charges may be far off.", "by_the_cell's_charge": {"+2": {"guest": 1.34, "atom_that_it_replaces": 0.0, "nearest_neighbours": [{"element": "Si", "count": 8, "mean_charge": -0.24, "in_the_perfect_crystal": 0.0}]}, "+1": {"guest": 1.3, "atom_that_it_replaces": 0.0, "nearest_neighbours": [{"element": "Si", "count": 10, "mean_charge": -0.21, "in_the_perfect_crystal": 0.0}]}, "0": {"guest": 1.27, "atom_that_it_replaces": 0.0, "nearest_neighbours": [{"element": "Si", "count": 10, "mean_charge": -0.2, "in_the_perfect_crystal": 0.0}]}, "−1": {"guest": 1.3, "atom_that_it_replaces": 0.0, "nearest_neighbours": [{"element": "Si", "count": 10, "mean_charge": -0.17, "in_the_perfect_crystal": 0.0}]}}}, "second_code": {"method": "Our DFT code repeated the stable states in r²SCAN as single points on VASP's structures and spins, with its own PAW files and its own energies of the elements. It then searched each for a lower electronic state, with the spin free and the atoms held. The structures, the band edges, any change in a larger supercell and any hydrogen-like estimate are taken from the first calculation, so those aren't checked.", "levels_above_valence_band": {"(+2/+1)": {"VASP_eV": 0.05, "dft_eV": 0.04, "difference_as_percent_of_the_gap": -0.3}, "(+1/0)": {"VASP_eV": 0.57, "dft_eV": 0.57, "difference_as_percent_of_the_gap": -0.6}, "(0/−1)": {"VASP_eV": 0.81, "dft_eV": 0.8, "difference_as_percent_of_the_gap": -1.0}}, "formation_energy_from_the_elements_in_mid_gap": {"VASP_eV": 3.36, "dft_eV": 3.35, "difference_as_percent": -0.5}, "search_by_charge": {"+2": "It found no state more than 0.05 eV lower.", "+1": "It found no state more than 0.05 eV lower.", "0": "It found no state more than 0.05 eV lower.", "−1": "It found no state more than 0.05 eV lower."}}, "g0w0": {"method": "Our DFT code ran G₀W₀ from r²SCAN, without spin–orbit coupling, on the host's own cell, with a k-mesh of 5×5×5, and on the defect's closed shells, with the supercell's 54 sites and one k-point. A closed shell's quasiparticle gives the level with the atoms held, and our own code corrects that for the cell's size, taking its charge as a point. VASP's energy of the relaxation that follows is added where an electron leaves, and subtracted where one arrives. A level that takes several electrons at once is the mean of its steps. These levels weren't converged in the cell's size or checked against measurements, and a d or f level can depend strongly on the functional from which G₀W₀ starts.", "host's_gap_eV": 1.29, "levels": {"(+2/+1)": {"r²SCAN's_level_as_percent_of_HSE06's_gap": 4, "G₀W₀'s_level_above_its_valence_band_eV": 0.06, "as_percent_of_its_gap": 5, "steps": [{"from_charge": 2, "to_charge": 1, "G₀W₀'s_level_with_the_atoms_held_eV": 0.06, "r²SCAN's_relaxation_energy_eV": 0.08, "change_in_a_larger_supercell_eV": 0.08}]}, "(+1/0)": {"r²SCAN's_level_as_percent_of_HSE06's_gap": 50, "G₀W₀'s_level_above_its_valence_band_eV": 0.62, "as_percent_of_its_gap": 48, "steps": [{"from_charge": 0, "to_charge": 1, "G₀W₀'s_level_with_the_atoms_held_eV": 0.39, "r²SCAN's_relaxation_energy_eV": 0.06, "change_in_a_larger_supercell_eV": 0.17}]}, "(0/−1)": {"r²SCAN's_level_as_percent_of_HSE06's_gap": 71, "G₀W₀'s_level_above_its_valence_band_eV": 0.92, "as_percent_of_its_gap": 71, "steps": [{"from_charge": 0, "to_charge": -1, "G₀W₀'s_level_with_the_atoms_held_eV": 1.33, "r²SCAN's_relaxation_energy_eV": 0.13, "change_in_a_larger_supercell_eV": -0.28}]}}}}, "HSE06": {"method": {"name": "HSE06 supercell at one k-point, with the atoms relaxed from where r²SCAN left them after a search in PBEsol, and corrected for its size, with r²SCAN's changes of energy in a larger supercell of 128 atoms at four k-points", "program": "Our DFT code, after the semilocal runs in VASP 6.6.1, with our own scripts for the search, the relaxations and the size correction", "known_error": "As it's run here, against 18 measured levels of s and p elements on a site (13 in Si or Ge), this method was 0.08 eV off on average, or 9% of the gap (36% at worst), and mostly too high, where guessing mid-gap is 32% off. That passed our mark. The tests of the method as it's run here weren't blind: the calculation, and our rules for which values count, were refined after results on those cases had been seen, though nothing was fitted to them."}, "values": {"host_band_gap_eV": 1.14, "stable_charges": [1, 0, -1, -2], "transition_levels": [{"charges": "+1/0", "above_valence_band_eV": 0.49, "below_conduction_band_eV": 0.65}, {"charges": "0/-1", "above_valence_band_eV": 0.76, "below_conduction_band_eV": 0.38}, {"charges": "-1/-2", "above_valence_band_eV": 1.12, "below_conduction_band_eV": 0.02}], "capture_of_a_carrier": {"check_of_the_relaxation_energy": {"method": "r²SCAN in VASP, on its own structures, corrected for each cell's size", "in_the_first_supercell_at_one_k_point_eV": 0.11, "in_128_atoms_with_four_k_points_eV": 0.06, "note": "With those four the defect's level is a partly filled band, which can hide a real Jahn–Teller distortion, so that cell's value may itself be too low."}, "charge_before": 1, "captures": "electron", "zero_phonon_line_eV": 0.65, "relaxation_energy_eV": 0.06, "mean_phonon_energy_meV": null, "huang_rhys_factor": null, "classical_barrier_to_nonradiative_capture_eV": null, "emission_peak_if_radiative_eV": 0.59, "emission_width_at_300_K_eV": 0.13}}}, "DD-RSH-CAM": {"method": {"name": "DD-RSH-CAM supercell at one k-point, with the atoms relaxed from where r²SCAN left them after a search in PBEsol, and corrected for its size, with r²SCAN's changes of energy in a larger supercell of 128 atoms at four k-points", "program": "Our DFT code, after the semilocal runs in VASP 6.6.1, with our own scripts for the search, the relaxations and the size correction", "known_error": "As it's run here, against 16 measured levels of s and p elements on a site (13 in Si or Ge), this method was 0.10 eV off on average, or 10% of the gap (42% at worst), and mostly too high, where guessing mid-gap is 31% off. That passed our mark. It gave no value for 2 more. The tests of the method as it's run here weren't blind: the calculation, and our rules for which values count, were refined after results on those cases had been seen, though nothing was fitted to them."}, "values": {"host_band_gap_eV": 1.09, "stable_charges": [1, 0, -1, -2], "transition_levels": [{"charges": "+1/0", "above_valence_band_eV": 0.46, "below_conduction_band_eV": 0.62}, {"charges": "0/-1", "above_valence_band_eV": 0.72, "below_conduction_band_eV": 0.37}, {"charges": "-1/-2", "above_valence_band_eV": 1.06, "below_conduction_band_eV": 0.02}], "capture_of_a_carrier": {"check_of_the_relaxation_energy": {"method": "r²SCAN in VASP, on its own structures, corrected for each cell's size", "in_the_first_supercell_at_one_k_point_eV": 0.11, "in_128_atoms_with_four_k_points_eV": 0.06, "note": "With those four the defect's level is a partly filled band, which can hide a real Jahn–Teller distortion, so that cell's value may itself be too low."}, "charge_before": 1, "captures": "electron", "zero_phonon_line_eV": 0.62, "relaxation_energy_eV": 0.06, "mean_phonon_energy_meV": null, "huang_rhys_factor": null, "classical_barrier_to_nonradiative_capture_eV": null, "emission_peak_if_radiative_eV": 0.57, "emission_width_at_300_K_eV": 0.13}}}}, "formation_energy_from_the_elements_in_mid_gap": {"about": "The guest comes from its element at 0 K, and any atom that it replaces returns to its own, so no compound limits their chemical potentials. The Fermi level is in the middle of HSE06's gap, and each method has its own lowest charge there. The elements have r²SCAN's structures and magnetic orders in each method, but for weak moments and moves worth under 0.05 eV, and any change that r²SCAN found in a larger supercell is added in each. Unless it's noted otherwise, the r²SCAN and rev-vdW-DF2 values are VASP's, shifted by our DFT code's difference from it on single points in r²SCAN. The HSE06 value comes from the same code and supercells as its levels, with no dispersion forces. The rev-vdW-DF2 value comes from single points in VASP on r²SCAN's structures and spins, at each charge within 0.5 eV of the lowest in r²SCAN. HSE06's and rev-vdW-DF2's formation energies haven't been checked against measurements. The charge in mid-gap is +1 in r²SCAN, 0 in HSE06, 0 in rev-vdW-DF2.", "r²SCAN": {"program": "VASP, shifted towards our DFT code", "charge": 1, "energy_eV": 3.35}, "HSE06": {"program": "our DFT code", "charge": 0, "energy_eV": 3.57, "by_charge_with_fermi_level_at_valence_band_top_eV": {"+1": 3.08, "0": 3.57, "−1": 4.33, "−2": 5.45}}, "rev-vdW-DF2": {"program": "VASP, shifted towards our DFT code", "charge": 0, "energy_eV": 2.93}, "agreement": {"on_the_sign": "they agree", "spread_eV": 0.64, "spread_as_percent_of_the_mean_size": 19}}, "explaining_quantities": {"about": "These are for the first supercell, and the charges that came out stable, except those whose energy is only an estimate. Each functional relaxes from the last one's structure, and stops once it's predicted to gain under 8 meV more (16 in r²SCAN, after its first step), so distances may be a few hundredths of an Å off its own minimum, or still the last one's. One k-point can split bonds that should be equal, by as much as 6% for a soft centre in a narrow gap, and so a splitting of that size doesn't show a real distortion. A guest's move off its site may be false too. Orbitals are Kohn–Sham ones at the supercell's one k-point, which misses the band edges, and count from that functional's own valence-band top with no correction for the cell's charge, so they aren't transition levels. The nearest atoms needn't all be bonded.", "host_band_edges_on_r²SCAN's_structure_with_the_mean_potentials_aligned": {"r²SCAN": {"valence_band_top_eV": 0.0, "conduction_band_bottom_eV": 0.79}, "HSE06": {"valence_band_top_eV": -0.26, "conduction_band_bottom_eV": 0.88}}, "host_static_permittivity_in_r²SCAN_principal_values": [11.7, 11.7, 11.7], "r²SCAN": {"moments_and_shares": "within VASP's atomic spheres", "nearest_atoms_of_the_replaced_atom_Å": {"Si": [2.35, 2.35, 2.36, 2.36]}, "by_charge": {"+2": {"nearest_atoms_Å": {"Si": [2.81, 2.81, 3.09, 3.12, 3.25, 3.25, 3.26, 3.26, 3.45, 3.47]}, "guest_off_its_site_Å": 1.18, "largest_move_of_a_host_atom_Å": 0.93, "the_cell's_moment_μB": 0, "highest_filled_orbital": {"eV": -0.34, "percent_on_the_guest": 1}, "lowest_empty_orbital": {"eV": 0.17, "percent_on_the_guest": 14}}, "+1": {"nearest_atoms_Å": {"Si": [2.81, 2.82, 3.04, 3.05, 3.24, 3.25, 3.25, 3.26, 3.41, 3.42]}, "largest_move_of_a_host_atom_Å": 0.94, "the_cell's_moment_μB": 1, "moment_on_the_guest_μB": 0.07, "highest_filled_orbital": {"eV": 0.03, "percent_on_the_guest": 15}, "lowest_empty_orbital": {"eV": 0.38, "percent_on_the_guest": 15}}, "0": {"nearest_atoms_Å": {"Si": [2.83, 2.83, 2.99, 2.99, 3.24, 3.25, 3.25, 3.26, 3.38, 3.4]}, "guest_off_its_site_Å": 1.2, "largest_move_of_a_host_atom_Å": 0.96, "the_cell's_moment_μB": 0, "highest_filled_orbital": {"eV": 0.23, "percent_on_the_guest": 15}, "lowest_empty_orbital": {"eV": 0.86, "percent_on_the_guest": 6}}, "-1": {"nearest_atoms_Å": {"Si": [2.96, 2.96, 3.0, 3.0, 3.24, 3.24, 3.24, 3.25, 3.44, 3.45]}, "guest_off_its_site_Å": 1.2, "largest_move_of_a_host_atom_Å": 1.1, "the_cell's_moment_μB": 1, "moment_on_the_guest_μB": 0.01, "highest_filled_orbital": {"eV": 0.5, "percent_on_the_guest": 4}, "lowest_empty_orbital": {"eV": 0.91, "percent_on_the_guest": 5}}}}, "HSE06": {"moments_and_shares": "Hirshfeld's and Voronoi's, in our DFT code", "nearest_atoms_of_the_replaced_atom_Å": {"Si": [2.35, 2.35, 2.36, 2.36]}, "by_charge": {"+1": {"nearest_atoms_Å": {"Si": [2.81, 2.81, 3.01, 3.02, 3.25, 3.25, 3.26, 3.26, 3.43, 3.43]}, "largest_move_of_a_host_atom_Å": 0.93, "the_cell's_moment_μB": 1, "moment_on_the_guest_μB": 0.12, "highest_filled_orbital": {"eV": 0.06, "percent_on_the_guest": 8}, "lowest_empty_orbital": {"eV": 0.65, "percent_on_the_guest": 8}}, "0": {"nearest_atoms_Å": {"Si": [2.82, 2.82, 2.97, 2.97, 3.24, 3.25, 3.25, 3.26, 3.39, 3.41]}, "guest_off_its_site_Å": 1.19, "largest_move_of_a_host_atom_Å": 0.95, "the_cell's_moment_μB": 0, "highest_filled_orbital": {"eV": 0.25, "percent_on_the_guest": 8}, "lowest_empty_orbital": {"eV": 1.22, "percent_on_the_guest": 3}}, "-1": {"nearest_atoms_Å": {"Si": [2.94, 2.94, 2.98, 2.98, 3.24, 3.24, 3.24, 3.24, 3.45, 3.45]}, "guest_off_its_site_Å": 1.19, "largest_move_of_a_host_atom_Å": 1.09, "the_cell's_moment_μB": 1, "moment_on_the_guest_μB": 0.02, "highest_filled_orbital": {"eV": 0.6, "percent_on_the_guest": 2}, "lowest_empty_orbital": {"eV": 1.25, "percent_on_the_guest": 3}}, "-2": {"nearest_atoms_Å": {"Si": [2.97, 2.98, 3.07, 3.07, 3.22, 3.22, 3.22, 3.22, 3.48, 3.48]}, "guest_off_its_site_Å": 1.19, "largest_move_of_a_host_atom_Å": 1.23, "the_cell's_moment_μB": 0, "highest_filled_orbital": {"eV": 0.67, "percent_on_the_guest": 2}, "lowest_empty_orbital": {"eV": 1.63, "percent_on_the_guest": 1}}}}, "DD-RSH-CAM": {"moments_and_shares": "Hirshfeld's and Voronoi's, in our DFT code", "nearest_atoms_of_the_replaced_atom_Å": {"Si": [2.35, 2.35, 2.36, 2.36]}, "by_charge": {"+1": {"nearest_atoms_Å": {"Si": [2.81, 2.81, 3.01, 3.02, 3.25, 3.25, 3.26, 3.26, 3.42, 3.43]}, "largest_move_of_a_host_atom_Å": 0.94, "the_cell's_moment_μB": 1, "moment_on_the_guest_μB": 0.11, "highest_filled_orbital": {"eV": 0.03, "percent_on_the_guest": 8}, "lowest_empty_orbital": {"eV": 0.63, "percent_on_the_guest": 8}}, "0": {"nearest_atoms_Å": {"Si": [2.82, 2.83, 2.97, 2.98, 3.23, 3.24, 3.25, 3.25, 3.38, 3.39]}, "guest_off_its_site_Å": 1.2, "largest_move_of_a_host_atom_Å": 0.96, "the_cell's_moment_μB": 0, "highest_filled_orbital": {"eV": 0.21, "percent_on_the_guest": 8}, "lowest_empty_orbital": {"eV": 1.21, "percent_on_the_guest": 3}}, "-1": {"nearest_atoms_Å": {"Si": [2.95, 2.95, 2.98, 2.99, 3.23, 3.23, 3.23, 3.24, 3.43, 3.44]}, "guest_off_its_site_Å": 1.21, "largest_move_of_a_host_atom_Å": 1.1, "the_cell's_moment_μB": 1, "moment_on_the_guest_μB": 0.03, "highest_filled_orbital": {"eV": 0.55, "percent_on_the_guest": 2}, "lowest_empty_orbital": {"eV": 1.22, "percent_on_the_guest": 2}}, "-2": {"nearest_atoms_Å": {"Si": [2.97, 2.98, 3.07, 3.07, 3.21, 3.21, 3.21, 3.22, 3.47, 3.47]}, "guest_off_its_site_Å": 1.2, "largest_move_of_a_host_atom_Å": 1.24, "the_cell's_moment_μB": 0, "highest_filled_orbital": {"eV": 0.6, "percent_on_the_guest": 2}, "lowest_empty_orbital": {"eV": 1.57, "percent_on_the_guest": 1}}}}}, "structure": {"host": {"relaxed_in": "r²SCAN", "relaxed_by": "our DFT code", "origin_choice": 2, "cell": {"a": 5.444}, "sites": [["Si", "8a", 0.125, 0.125, 0.125]], "starting_structure": "a measured one from the Crystallography Open Database"}, "defect_in_r²SCAN": {"supercell_vectors_Å": [[8.167, -8.167, 0.0], [8.167, 0.0, 8.167], [0.0, -8.167, 8.167]], "the_16_nearest_atoms_from_the_guest_by_charge_Å": {"+2": [["Si", -1.95, 1.92, 0.63], ["Si", 1.93, -1.94, 0.63], ["Si", 1.21, 1.21, -2.57], ["Si", -1.23, -1.23, -2.59], ["Si", 2.83, -0.01, 1.6], ["Si", -0.01, 2.83, 1.61], ["Si", 0.0, -2.83, 1.62], ["Si", -2.84, 0.0, 1.62], ["Si", 1.33, 1.33, 2.89], ["Si", -1.34, -1.34, 2.9], ["Si", 2.64, 2.64, -1.23], ["Si", -2.64, -2.64, -1.22], ["Si", 2.78, -2.78, -1.29], ["Si", -2.79, 2.78, -1.29], ["Si", 0.0, 0.0, 4.29], ["Si", 1.35, 4.07, 0.13]], "+1": [["Si", 1.94, -1.95, 0.58], ["Si", -1.95, 1.94, 0.6], ["Si", 1.21, 1.19, -2.53], ["Si", -1.2, -1.21, -2.53], ["Si", -0.01, 2.83, 1.59], ["Si", -2.83, 0.01, 1.59], ["Si", 2.84, -0.03, 1.58], ["Si", 0.02, -2.84, 1.59], ["Si", 1.34, 1.32, 2.85], ["Si", -1.33, -1.34, 2.85], ["Si", -2.64, -2.65, -1.26], ["Si", 2.65, 2.64, -1.26], ["Si", -2.77, 2.77, -1.34], ["Si", 2.8, -2.8, -1.32], ["Si", 0.01, -0.01, 4.26], ["Si", -4.06, -1.36, 0.12]], "0": [["Si", 1.95, -1.97, 0.57], ["Si", -1.97, 1.95, 0.59], ["Si", 1.19, 1.18, -2.47], ["Si", -1.19, -1.21, -2.46], ["Si", -0.02, 2.83, 1.58], ["Si", -2.84, 0.0, 1.58], ["Si", 2.84, -0.04, 1.57], ["Si", 0.01, -2.85, 1.57], ["Si", 1.33, 1.32, 2.82], ["Si", -1.33, -1.35, 2.82], ["Si", 2.65, 2.63, -1.29], ["Si", -2.65, -2.67, -1.29], ["Si", -2.76, 2.76, -1.35], ["Si", 2.79, -2.8, -1.34], ["Si", 0.0, -0.02, 4.24], ["Si", 1.37, 4.05, 0.11]], "-1": [["Si", -2.03, 2.02, 0.74], ["Si", 2.02, -2.03, 0.74], ["Si", -1.2, -1.21, -2.47], ["Si", 1.2, 1.2, -2.48], ["Si", 0.01, 2.81, 1.6], ["Si", 2.82, 0.01, 1.6], ["Si", -0.02, -2.83, 1.59], ["Si", -2.83, -0.02, 1.59], ["Si", 1.35, 1.35, 2.87], ["Si", -1.36, -1.36, 2.86], ["Si", 2.65, 2.65, -1.29], ["Si", -2.67, -2.67, -1.29], ["Si", -2.74, 2.72, -1.32], ["Si", 2.72, -2.74, -1.32], ["Si", -0.01, -0.01, 4.25], ["Si", 1.36, 4.06, 0.12]]}}}, "notes": {"on all the methods": ["Charges from +2 to −2 were calculated, in a supercell of 54 atoms whose images lie 11.5 Å apart. There, at one mean-value k-point, away from Γ, VASP relaxed 76 defect structures with PBEsol, and then, with r²SCAN, the best at each charge that the defect held. A relaxation stops, often at its first step in the second functional, once it is predicted to gain under 4 meV more in the first or 8 meV in the second (16 after its first step), and that gain is counted. One that runs out of steps may have up to 50 meV left. The size correction (after Kumagai and Oba) uses a static permittivity of 11.7. Of the structures in PBEsol, 60 began from random distortions, at charges of +2, +1, 0, −1 and −2. Where PBEsol left other forms near the best there, the lowest few were relaxed in r²SCAN too. That stage found no clearly lower state that is counted. Since the first supercell's size can decide between close structures, seven more of them, at charges of +2, +1, −1 and −2, were relaxed in r²SCAN in a larger one too. No clearly lower state came of that.", "At a charge of +1 and 0 the larger supercell changed the energy by far more than is usual, so the two cells may have relaxed to different structures, and the energies and levels there are less sure.", "Only the nearest neighbours are listed, so longer bonds may be left out.", "Every value leaves out spin–orbit coupling, which in r²SCAN narrows the host's gap by 0.02 eV (2%).", "The host was relaxed with its symmetry kept. On a coarser k-mesh that both codes took, VASP's gap with the supercell's PAW files differs from our DFT code's in HSE06 by +0.010 eV (+0.9%), and in DD-RSH-CAM by +0.034 eV (+3.1%).", "DD-RSH-CAM's share of exact exchange comes from the electronic permittivity in r²SCAN, and wasn't made self-consistent. Fitted to the screening in the random-phase approximation on r²SCAN's bands, its inverse range is 1.23 Å⁻¹.", "The search can still miss a lower structure. In 91 settled defects of a random sample, twelve further random starting structures at each charge that they held lowered the least energy at some Fermi level by over 0.1 eV in 11, in r²SCAN's first supercell. The median of those falls was 0.4 eV (17% of the gap), and the largest 1.9 eV. Counting unstable charges too, 27 of 424 states fell by over 0.1 eV. This record's values include no such further random structures.", "To scale any error here, 0.1 eV is 8.8% of this crystal's gap in HSE06. The tests and other runs of ours that the methods' notes cite mostly used earlier builds of the programs."], "on r²SCAN": ["Aligned by the mean electrostatic potential, HSE06's valence-band top lies 0.26 eV below r²SCAN's, and its conduction-band bottom 0.09 eV above r²SCAN's, whose gap is 0.79 eV with the supercell's settings. Unless it is said below, a deep level stays put while those edges move, so its depth changes by that edge's shift.", "With r²SCAN, VASP also relaxed the states that are stable or nearly so in a larger supercell, of 128 atoms whose images lie 15.4 Å apart, and corrected them likewise. That changed their energies by +0.50 eV at +2, +0.58 eV at +1, +0.75 eV at 0, +0.47 eV at −1 and +0.26 eV at −2. In that cell they and the perfect crystal were last relaxed with four k-points in place of one, which by itself changed their energies by up to 0.39 eV. The results include those changes, while the structures and the relaxation that follows a capture are the first cell's. Any other charge takes the change of the nearest one that was repeated. Counting from the valence-band top, the first cell alone gave (+1/0) at 0.41 eV; (0/−1) at 1.09 eV. A still larger cell might move (+1/0), (0/−1) and the formation energy by up to as much again, either way.", "At a charge of −1, with one unpaired electron and 59% of the atoms' spin on four Si, it has 10 Si at 2.96 to 3.45 Å, where Si had 4 Si at 2.36 Å, and lies 1.2 Å off the site, and 2 Si atoms have moved 1.1 Å away from the defect's site. At a charge of 0, it has 10 Si at 2.83 to 3.40 Å, where Si had 4 Si at 2.36 Å, and lies 1.2 Å off the site, and 2 Si atoms have moved 0.9 to 1.0 Å away from the defect's site. At a charge of +1, with one unpaired electron and 66% of the atoms' spin on four Si and one Sr, it has 10 Si at 2.81 to 3.42 Å, where Si had 4 Si at 2.36 Å, and lies 1.2 Å off the site, and 2 Si atoms have moved 0.9 Å away from the defect's site. At a charge of +2, it has 8 Si at 2.81 to 3.26 Å, where Si had 4 Si at 2.36 Å, and lies 1.2 Å off the site, and 2 Si atoms have moved 0.9 Å away from the defect's site.", "At a charge of 0 the defect can capture a hole from the valence-band top, which frees 0.58 eV. The atoms then move, by 0.8 amu^½ Å in mass-weighted distance, and give 0.06 eV to phonons. They relax too little within the cell for the phonons' energy to be told from noise. Any error in HSE06's gap passes into these energies. In our tests of an earlier version of this method in GaN, emission peaks were 0.15 to 0.9 eV too low, or 4 to 26% of its gap. In r²SCAN a larger supercell with four k-points makes the relaxation energy 100% higher. Neither cell's value is known to be right. This capture's own is the first cell's, so it and the distance, Huang–Rhys factor, barrier and emission that go with it can't be trusted. The zero-phonon line doesn't depend on it.", "That near the valence-band top, and at so high a charge, (+2/+1) may not lie in the gap at all, given the error of the correction for the cell's size.", "The supercell's shape and volume were held, and the strain around this Sr reaches its images, so the formation energies may be too high or too low.", "The level (+2/+1) lies inside r²SCAN's own valence band, and would leave the gap if it moved with that edge to HSE06's. The charge 0 is stable by only 0.12 eV, which is within this method's error, so it may not be stable at all.", "The chemical potentials rest on energies at 0 K in r²SCAN, by our DFT code, of the elements, the host and any competing phases, each relaxed within its symmetry and searched for lower magnetic states in small cells. Those phases were picked from lists of known and predicted crystals by earlier calculations and learned potentials' estimates, so one may have been missed. Unmeasured cells that seem to be only the host with a little of the guest weren't counted."], "on HSE06": ["Our DFT code then relaxed the perfect cell and seven of the defect's structures in HSE06, on the same lattice. The perfect cell's atoms hardly moved. The valence-band top is the perfect cell's highest level, moved by HSE06's step from its k-point to the true top, and the gap of 1.1 eV is HSE06's by our DFT code.", "At each structure's end our DFT code searched for a lower electronic state, with the net spin free. The atoms were held in that search, so it can miss a state that is lower only once they have moved. For the states that count it found none more than 0.03 eV lower.", "With r²SCAN, VASP also relaxed the states that are stable or nearly so in a larger supercell, of 128 atoms whose images lie 15.4 Å apart, and corrected them likewise. That changed their energies by +0.50 eV at +2, +0.58 eV at +1, +0.75 eV at 0, +0.47 eV at −1 and +0.26 eV at −2. In that cell they and the perfect crystal were last relaxed with four k-points in place of one, which by itself changed their energies by up to 0.39 eV. HSE06 wasn't run in that cell, and its energies at those charges are given the same changes. A still larger cell might move a level by up to as much again, either way. Any other charge takes the change of the nearest one that was repeated.", "As the Fermi level rises through the gap, the defect's charge goes from +1 to 0, then −1, then −2. (+1/0) lies 0.49 eV above the valence-band top and 0.65 eV below the conduction-band bottom. (0/−1) lies 0.76 eV above the valence-band top and 0.38 eV below the conduction-band bottom. (−1/−2) lies 1.12 eV above the valence-band top and 0.02 eV below the conduction-band bottom.", "Counting from the valence-band top, the study from r²SCAN's energies, in the same gap, has (+2/+1) at 0.05 eV; (+1/0) at 0.58 eV; (0/−1) at 0.81 eV.", "At a charge of −2, it has 10 Si at 2.97 to 3.48 Å, where Si had 4 Si at 2.36 Å, and lies 1.2 Å off the site, and 2 Si atoms have moved 1.2 Å away from the defect's site. At a charge of −1, with one unpaired electron and 44% of the atoms' spin on four Si, it has 10 Si at 2.94 to 3.45 Å, where Si had 4 Si at 2.36 Å, and lies 1.2 Å off the site, and 2 Si atoms have moved 1.1 Å away from the defect's site. At a charge of 0, it has 10 Si at 2.82 to 3.41 Å, where Si had 4 Si at 2.36 Å, and lies 1.2 Å off the site, and 2 Si atoms have moved 0.9 Å away from the defect's site. At a charge of +1, with one unpaired electron and 55% of the atoms' spin on four Si and one Sr, it has 9 Si at 2.81 to 3.43 Å, where Si had 4 Si at 2.36 Å, and lies 1.2 Å off the site, and 2 Si atoms have moved 0.9 Å away from the defect's site.", "The defect's own relaxation in HSE06 gained 0.01 eV at +2, 0.01 eV at +1, 0.01 eV at 0, 0.01 eV at −1 and 0.01 eV at −2.", "At a charge of +1 the defect can capture an electron from the conduction-band bottom, which frees 0.65 eV. The atoms then move, by 0.9 amu^½ Å in mass-weighted distance, and give 0.06 eV to phonons, so the emission peaks at 0.59 eV. They relax too little within the cell for the phonons' energy to be told from noise, but by a classical estimate the band is 0.13 eV wide at half its height at 300 K. As it came, that energy is 43 meV, for a Huang–Rhys factor of 1.5, which is only for information. The two states' parabolas cross 1.4 eV up, which is the classical barrier to capture without light. Any error in HSE06's gap passes into these energies. With so little relaxation the barrier can't be told from noise either. This hybrid's light, as it's calculated here, wasn't checked against measurement.", "That near the conduction-band bottom, and at so high a charge, (−1/−2) may not lie in the gap at all, given the error of the correction for the cell's size."], "on DD-RSH-CAM": ["Our DFT code then relaxed the perfect cell and seven of the defect's structures in DD-RSH-CAM, on the same lattice. The perfect cell's atoms hardly moved. The valence-band top is the perfect cell's highest level, moved by DD-RSH-CAM's step from its k-point to the true top, and the gap of 1.1 eV is DD-RSH-CAM's by our DFT code. DD-RSH-CAM's share of exact exchange falls from 100% at short range to 8% at long range, which is the inverse of the crystal's electronic permittivity, and is half way between at 0.4 Å.", "At each structure's end our DFT code searched for a lower electronic state, with the net spin free. The atoms were held in that search, so it can miss a state that is lower only once they have moved. For the states that count it found none more than 0.03 eV lower.", "With r²SCAN, VASP also relaxed the states that are stable or nearly so in a larger supercell, of 128 atoms whose images lie 15.4 Å apart, and corrected them likewise. That changed their energies by +0.50 eV at +2, +0.58 eV at +1, +0.75 eV at 0, +0.47 eV at −1 and +0.26 eV at −2. In that cell they and the perfect crystal were last relaxed with four k-points in place of one, which by itself changed their energies by up to 0.39 eV. DD-RSH-CAM wasn't run in that cell, and its energies at those charges are given the same changes. A still larger cell might move a level by up to as much again, either way. Any other charge takes the change of the nearest one that was repeated.", "As the Fermi level rises through the gap, the defect's charge goes from +1 to 0, then −1, then −2. (+1/0) lies 0.46 eV above the valence-band top and 0.62 eV below the conduction-band bottom. (0/−1) lies 0.72 eV above the valence-band top and 0.37 eV below the conduction-band bottom. (−1/−2) lies 1.06 eV above the valence-band top and 0.02 eV below the conduction-band bottom.", "Counting from the valence-band top, the study from r²SCAN's energies, in HSE06's gap of 1.1 eV, has (+2/+1) at 0.05 eV; (+1/0) at 0.58 eV; (0/−1) at 0.81 eV. That puts (+2/+1) 1.09 eV, (+1/0) 0.57 eV and (0/−1) 0.33 eV below HSE06's conduction-band bottom.", "At a charge of −2, it has 10 Si at 2.97 to 3.47 Å, where Si had 4 Si at 2.36 Å, and lies 1.2 Å off the site, and 2 Si atoms have moved 1.2 Å away from the defect's site. At a charge of −1, with one unpaired electron and 42% of the atoms' spin on four Si, it has 10 Si at 2.95 to 3.44 Å, where Si had 4 Si at 2.36 Å, and lies 1.2 Å off the site, and 2 Si atoms have moved 1.1 Å away from the defect's site. At a charge of 0, it has 10 Si at 2.82 to 3.39 Å, where Si had 4 Si at 2.36 Å, and lies 1.2 Å off the site, and 2 Si atoms have moved 0.9 to 1.0 Å away from the defect's site. At a charge of +1, with one unpaired electron and 53% of the atoms' spin on four Si and one Sr, it has 10 Si at 2.81 to 3.43 Å, where Si had 4 Si at 2.36 Å, and lies 1.2 Å off the site, and 2 Si atoms have moved 0.9 Å away from the defect's site.", "The defect's own relaxation in DD-RSH-CAM gained 0.01 eV at +2, 0.01 eV at +1, 0.01 eV at 0, 0.01 eV at −1 and 0.01 eV at −2.", "At a charge of +1 the defect can capture an electron from the conduction-band bottom, which frees 0.62 eV. The atoms then move, by 0.8 amu^½ Å in mass-weighted distance, and give 0.06 eV to phonons, so the emission peaks at 0.57 eV. They relax too little within the cell for the phonons' energy to be told from noise, but by a classical estimate the band is 0.13 eV wide at half its height at 300 K. As it came, that energy is 42 meV, for a Huang–Rhys factor of 1.3, which is only for information. The two states' parabolas cross 1.4 eV up, which is the classical barrier to capture without light. Any error in DD-RSH-CAM's gap passes into these energies. With so little relaxation the barrier can't be told from noise either. This hybrid's light, as it's calculated here, wasn't checked against measurement.", "That near the conduction-band bottom, and at so high a charge, (−1/−2) may not lie in the gap at all, given the error of the correction for the cell's size."]}, "run_times": ["HSE06 single point, with a search for lower states, in our DFT code (54 atoms): 11 s on one H100.", "HSE06 relaxation, with a search for lower states, in our DFT code, 4 runs (54 atoms): 12 to 18 s each on one H200.", "HSE06 band edges of the host in our DFT code (2 atoms): 4 s on 16 vCPUs (AMD EPYC).", "HSE06 relaxation, with a search for lower states, in our DFT code, 4 runs (54 atoms): 11 to 24 s each on one H100.", "DD-RSH-CAM single point, with a search for lower states, in our DFT code (54 atoms): 16 s on one H100.", "DD-RSH-CAM relaxation, with a search for lower states, in our DFT code, 3 runs (54 atoms): 11 to 37 s each on one H100.", "DD-RSH-CAM band edges of the host in our DFT code (2 atoms): 5 s on 16 vCPUs (AMD EPYC).", "DD-RSH-CAM relaxation, with a search for lower states, in our DFT code, 5 runs (54 atoms): 15 to 30 s each on one H200.", "HSE06 single point, with a search for lower states, in our DFT code (54 atoms): 10 s on one H200.", "DD-RSH-CAM single point, with a search for lower states, in our DFT code (54 atoms): 10 s on one H200.", "HSE06 single point of a reference in our DFT code, 2 runs (1 to 2 atoms): 7 to 14 s each on 8 vCPUs (AMD EPYC, Intel Xeon).", "r²SCAN single point, with a search for lower states, in our DFT code, 5 runs (54 atoms): 32 to 64 s each on 8 vCPUs (AMD EPYC, Intel Xeon).", "r²SCAN single point of a reference in our DFT code, 2 runs (1 to 2 atoms): 3 to 5 s each on 8 vCPUs (AMD EPYC).", "G₀W₀ of the host in our DFT code (2 atoms): 4 s on 32 vCPUs (AMD EPYC).", "G₀W₀ of a doped supercell in our DFT code, 2 runs (54 atoms): 52 s each on 16 vCPUs (AMD EPYC)."]}